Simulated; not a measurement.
{"formula": "BaAgGe2", "space_group": "Cmcm", "property": "Bader charges", "method": {"name": "r²SCAN, with Bader's analysis of the density", "program": "our DFT code", "known_error": "In our tests on over 100 crystals, our DFT code's and VASP's mean charges of an element differed by 0.01 e in the median, and by about 0.3 e at most, in perchlorates, where our DFT code's match a calculation with all the electrons."}, "notes": ["Sites are numbered by element in the order of the structure's list, and are given only where an element's atoms differ by 0.05 e or more.", "A Bader charge is not an oxidation state: in a salt it's usually smaller, and in an alloy it also counts how the atoms share the space.", "Our own script averages the atoms' charges, and gives any maximum of the density on a bond between two like atoms of a non-metal or metalloid to those atoms.", "Electrons between the atoms, as in an electride, count as an atom's unless the density has a maximum there."], "structure": {"cell": {"a": 4.813, "b": 19.049, "c": 4.372}, "sites": [["Ba", "4c", 0, 0.1055, 0.25], ["Ag", "4c", 0, 0.3244, 0.25], ["Ge", "4c", 0, 0.4642, 0.25], ["Ge", "4c", 0, 0.7532, 0.25]], "relaxed_in": "r²SCAN", "starting_structure": "a calculated one from the Open Quantum Materials Database"}, "values": {"mean_charges_e": {"Ba": 1.28, "Ag": -0.39, "Ge": -0.44}, "charges_of_unlike_sites_e": {"Ge1": -0.65, "Ge2": -0.24}, "mean_basin_volumes_Å3": {"Ba": 27.0, "Ag": 22.2, "Ge": 25.5}}, "ground_state": {"method": "r²SCAN", "program": "our DFT code", "energy_above_hull_meV_per_atom": 77, "magnetic_order": "none"}, "run_times": {"this_property": ["Our DFT code, r²SCAN single point with Bader charges (8 atoms, 448 k-points): 23 s on 4 vCPUs (Intel Xeon)."]}}